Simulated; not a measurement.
{"material": "amorphous Ti₁O₁.₇₁N₀.₁₉ on InGaP₂", "family": "amorphous insulators on silicon, germanium and other cubic channels", "design": {"channel": "InGaP2", "host": "Ti", "guest": "Ti", "share": 0.5, "nitrogen": 0.1}, "what": "one periodic stack of amorphous Ti₁O₁.₇₁N₀.₁₉ and InGaP₂(001), with two interfaces", "formula": "Ga24In24Ti46N10O89P40", "method": "A stack is periodic, with two abrupt interfaces on InGaP₂(001), and has no native oxide, interlayer, hydrogen or fixed charge. Both of the channel's faces end in Ga and In. The insulator has just enough extra anions to take the electrons of the faces' cut bonds. The channel is an unstrained, ordered cell of eight atoms, and not a random alloy. The insulator was melted and quenched between the faces by the learned potential PET-MAD, with every mass set to 25 u, under restraints that keep the channel whole, its back bonds free of anions, the anions apart and the film unpolarised. Then r²SCAN relaxed it for up to about eight steps at one k-point, with the channel's inner planes held, and lined up the two sides by the potentials at their atoms. The insulator's edges are medians over 6 cells of the glass alone, which PET-MAD quenched and r²SCAN relaxed. They are from PBE0 with 1/ε∞ of exact exchange, in one snapshot of PET-MAD's zero-point and 300 K vibrations. The channel's edges are HSE06's at r²SCAN's lattice, with the valence edge raised as spin–orbit coupling raises r²SCAN's. The code is our DFT code, but for the channel's lattice and spin–orbit shift and the glass's ε∞, which are VASP's.", "check_against_measurements": {"summary": "This method failed its check, against internal photoemission from one group on 12 channels and photoemission from seven groups on silicon. Between channels, a change in the insulator's conduction edge over the channel's valence edge was 0.68 eV off (root mean square), where 0.5 was allowed and predicting no change gives 0.70. A change of insulator was 0.69 eV off for electrons, against 0.64, and 0.87 for holes, against 0.92. Without silica, both were about twice as far off as predicting no change. Against internal photoemission, the conduction edges of insulators other than silica lay 0.5 eV too low on silicon, on average, and 0.5 eV too high on germanium. Barriers for holes were 0.7 eV too high on average, and Al₂O₃'s and HfO₂'s on silicon 0.9 to 2.3 eV too high. Nine of the alloy channels weren't compared, SiGe among them. The channel's gap, which the barrier for electrons subtracts, is unchecked, as are the density, the permittivity and the bonds.", "properties": {}}, "caveats": ["The potential feels no long-range field, and it sets where the ions near the interface end up, and so the interface's dipole. Melting eight pairs again in r²SCAN moved their mean barriers by up to 0.7 eV, and the standard errors leave that out.", "A stack has a gap if r²SCAN gives it over 0.3 eV at its one k-point. The others are averaged in, and the mean is unsound if they are the majority.", "By our own rule, a cell is partly crystallised if its cations' strongest Bragg peak is over half a perfect crystal's. Glassy ones have 0.15 to 0.4 of it, and some lie between.", "The hybrid's gaps of these glasses can miss those of real films by about 2 eV either way. Silica's is 9.9 eV against a measured 8.9 (Afanas'ev and Stesmans, 2000)."], "this_stack": {"electron_barrier_ev": 0.262, "hole_barrier_ev": 1.908, "r2scan_gap_at_one_k_point_ev": 1.343}, "mean_of_all_stacks": {"electron_barrier_ev": 0.315, "hole_barrier_ev": 1.855, "percent_with_a_gap": 100.0}, "partly_crystallised": false, "strongest_bragg_peak_of_the_cations": 0.183, "mean_atom_of_the_channel_faces": {"bonds_to_insulator_anions": 2.062, "bonds_to_insulator_cations": 0.25, "bonds_along_the_face": 0.0, "share_with_under_four_bonds": 0.062}, "largest_force_left_ev_angstrom": 0.062, "quench_ps": 13.8, "structure_from_learned_potential": {"lattice_angstrom": [[11.355, 0.0, 0.0], [0.0, 11.355, 0.0], [0.0, 0.0, 30.777]], "sites_fractional": [["Ga", 0.0074, 0.9691, 0.455], ["In", 0.277, 0.2116, 0.4802], ["Ga", 0.0237, 0.4822, 0.4554], ["In", 0.2477, 0.7271, 0.4623], ["Ga", 0.4893, 0.9667, 0.4657], ["In", 0.785, 0.2696, 0.4649], ["Ga", 0.4901, 0.4741, 0.4661], ["In", 0.7096, 0.6889, 0.4605], ["P", 0.1332, 0.3458, 0.416], ["P", 0.3943, 0.1153, 0.4198], ["P", 0.1238, 0.8525, 0.4104], ["P", 0.3876, 0.6094, 0.4171], ["P", 0.6182, 0.3623, 0.419], ["P", 0.8929, 0.1184, 0.4183], ["P", 0.6107, 0.8545, 0.4178], ["P", 0.8867, 0.6107, 0.4174], ["Ga", 0.0026, 0.2474, 0.3697], ["In", 0.2518, 0.9996, 0.3707], ["Ga", 0.9936, 0.7418, 0.3686], ["In", 0.2447, 0.4916, 0.3701], ["Ga", 0.5005, 0.2453, 0.3709], ["In", 0.7463, 0.995, 0.3727], ["Ga", 0.494, 0.743, 0.3694], ["In", 0.7459, 0.4934, 0.3695], ["P", 0.1144, 0.125, 0.3228], ["P", 0.3856, 0.375, 0.3228], ["P", 0.1144, 0.625, 0.3228], ["P", 0.3856, 0.875, 0.3228], ["P", 0.6144, 0.125, 0.3228], ["P", 0.8856, 0.375, 0.3228], ["P", 0.6144, 0.625, 0.3228], ["P", 0.8856, 0.875, 0.3228], ["Ga", 0.0, 0.0, 0.2767], ["In", 0.25, 0.25, 0.2767], ["Ga", 0.0, 0.5, 0.2767], ["In", 0.25, 0.75, 0.2767], ["Ga", 0.5, 0.0, 0.2767], ["In", 0.75, 0.25, 0.2767], ["Ga", 0.5, 0.5, 0.2767], ["In", 0.75, 0.75, 0.2767], ["P", 0.1144, 0.375, 0.2306], ["P", 0.3856, 0.125, 0.2306], ["P", 0.1144, 0.875, 0.2306], ["P", 0.3856, 0.625, 0.2306], ["P", 0.6144, 0.375, 0.2306], ["P", 0.8856, 0.125, 0.2306], ["P", 0.6144, 0.875, 0.2306], ["P", 0.8856, 0.625, 0.2306], ["Ga", 0.0, 0.25, 0.1845], ["In", 0.25, 0.0, 0.1845], ["Ga", 0.0, 0.75, 0.1845], ["In", 0.25, 0.5, 0.1845], ["Ga", 0.5, 0.25, 0.1845], ["In", 0.75, 0.0, 0.1845], ["Ga", 0.5, 0.75, 0.1845], ["In", 0.75, 0.5, 0.1845], ["P", 0.1144, 0.125, 0.1384], ["P", 0.3856, 0.375, 0.1384], ["P", 0.1144, 0.625, 0.1384], ["P", 0.3856, 0.875, 0.1384], ["P", 0.6144, 0.125, 0.1384], ["P", 0.8856, 0.375, 0.1384], ["P", 0.6144, 0.625, 0.1384], ["P", 0.8856, 0.875, 0.1384], ["Ga", 0.0011, 0.9989, 0.0937], ["In", 0.2558, 0.2498, 0.0919], ["Ga", 0.9994, 0.5023, 0.0939], ["In", 0.2517, 0.7523, 0.0907], ["Ga", 0.5008, 0.0035, 0.0898], ["In", 0.7429, 0.2539, 0.0913], ["Ga", 0.4998, 0.505, 0.0901], ["In", 0.7447, 0.7518, 0.0906], ["P", 0.12, 0.3823, 0.0486], ["P", 0.3964, 0.1374, 0.0421], ["P", 0.1138, 0.8791, 0.046], ["P", 0.3888, 0.633, 0.0398], ["P", 0.618, 0.3887, 0.0433], ["P", 0.8789, 0.1181, 0.0495], ["P", 0.6102, 0.8785, 0.0406], ["P", 0.8928, 0.6311, 0.0483], ["Ga", 0.9984, 0.2488, 0.0112], ["In", 0.2349, 0.0263, 0.0056], ["Ga", 0.0018, 0.7503, 0.9967], ["In", 0.2152, 0.5407, 0.0018], ["Ga", 0.5062, 0.2738, 0.9931], ["In", 0.7868, 0.9633, 0.001], ["Ga", 0.5047, 0.7544, 0.9894], ["In", 0.784, 0.4909, 0.0017], ["O", 0.0385, 0.9273, 0.7482], ["Ti", 0.8697, 0.8257, 0.5316], ["Ti", 0.4225, 0.4448, 0.9091], ["Ti", 0.612, 0.6255, 0.5517], ["O", 0.7604, 0.0321, 0.9352], ["O", 0.5322, 0.6504, 0.7535], ["O", 0.6389, 0.3855, 0.7254], ["Ti", 0.2823, 0.3029, 0.6567], ["Ti", 0.376, 0.0673, 0.6933], ["O", 0.022, 0.659, 0.7519], ["O", 0.3339, 0.9022, 0.5824], ["O", 0.7283, 0.0218, 0.6819], ["O", 0.9768, 0.701, 0.5468], ["N", 0.3232, 0.0956, 0.5383], ["Ti", 0.6709, 0.5948, 0.9181], ["Ti", 0.1334, 0.5328, 0.7488], ["Ti", 0.1501, 0.3394, 0.8595], ["O", 0.8101, 0.5263, 0.934], ["O", 0.9616, 0.2102, 0.9202], ["Ti", 0.6892, 0.0756, 0.548], ["O", 0.788, 0.6305, 0.7318], ["N", 0.5475, 0.1549, 0.6973], ["Ti", 0.0455, 0.8037, 0.6238], ["O", 0.9124, 0.7053, 0.6564], ["O", 0.4199, 0.0116, 0.7505], ["O", 0.1869, 0.2137, 0.8922], ["O", 0.6977, 0.2837, 0.6367], ["O", 0.6713, 0.5058, 0.8272], ["Ti", 0.3371, 0.7301, 0.5821], ["Ti", 0.9112, 0.5833, 0.698], ["O", 0.3735, 0.3834, 0.4961], ["Ti", 0.4479, 0.2065, 0.8321], ["O", 0.347, 0.8984, 0.4837], ["Ti", 0.7493, 0.4389, 0.6143], ["O", 0.0171, 0.9865, 0.8993], ["Ti", 0.3289, 0.9359, 0.8156], ["Ti", 0.419, 0.7274, 0.8799], ["O", 0.6318, 0.2247, 0.9597], ["O", 0.2847, 0.4293, 0.8759], ["O", 0.1237, 0.2861, 0.6548], ["O", 0.3114, 0.8545, 0.8706], ["N", 0.1081, 0.8276, 0.6796], ["O", 0.7307, 0.749, 0.527], ["O", 0.7933, 0.1001, 0.6022], ["Ti", 0.4926, 0.3173, 0.7268], ["O", 0.0751, 0.2586, 0.8147], ["O", 0.5194, 0.2081, 0.7794], ["Ti", 0.6467, 0.8883, 0.8403], ["O", 0.8468, 0.9954, 0.5371], ["O", 0.1538, 0.363, 0.7379], ["O", 0.1547, 0.3016, 0.5192], ["Ti", 0.1783, 0.1996, 0.7766], ["O", 0.5586, 0.1143, 0.5912], ["Ti", 0.4022, 0.0523, 0.5872], ["O", 0.1019, 0.1453, 0.9832], ["Ti", 0.5886, 0.6334, 0.816], ["O", 0.1072, 0.6516, 0.9717], ["O", 0.489, 0.7227, 0.5607], ["Ti", 0.4095, 0.4999, 0.6122], ["O", 0.7182, 0.2084, 0.5223], ["O", 0.4742, 0.0775, 0.944], ["Ti", 0.6111, 0.9107, 0.6631], ["N", 0.4613, 0.8276, 0.8096], ["O", 0.6907, 0.7538, 0.7974], ["O", 0.5918, 0.7045, 0.8742], ["Ti", 0.5477, 0.2215, 0.6421], ["O", 0.6065, 0.8906, 0.7285], ["O", 0.4361, 0.8233, 0.9396], ["O", 0.1163, 0.0085, 0.4974], ["O", 0.2832, 0.4699, 0.6577], ["O", 0.4575, 0.9545, 0.6569], ["O", 0.5853, 0.0025, 0.5122], ["Ti", 0.3796, 0.713, 0.7778], ["O", 0.961, 0.0579, 0.6537], ["O", 0.5877, 0.4651, 0.9114], ["O", 0.3332, 0.348, 0.5928], ["N", 0.1594, 0.6896, 0.6087], ["O", 0.9071, 0.3585, 0.9811], ["O", 0.8871, 0.8533, 0.5983], ["Ti", 0.6196, 0.1115, 0.9189], ["O", 0.4808, 0.3682, 0.8489], ["N", 0.4092, 0.6107, 0.8271], ["O", 0.9122, 0.8498, 0.4768], ["O", 0.6728, 0.7514, 0.6734], ["Ti", 0.3892, 0.9726, 0.9128], ["O", 0.3789, 0.6576, 0.6363], ["O", 0.2439, 0.8204, 0.7827], ["O", 0.364, 0.1566, 0.6346], ["Ti", 0.7742, 0.7511, 0.6241], ["O", 0.929, 0.3776, 0.4927], ["O", 0.5991, 0.1954, 0.866], ["N", 0.6034, 0.5636, 0.4967], ["Ti", 0.0926, 0.1141, 0.9221], ["O", 0.8234, 0.4787, 0.6641], ["Ti", 0.9102, 0.3613, 0.9185], ["Ti", 0.5759, 0.0451, 0.7509], ["Ti", 0.119, 0.7859, 0.7401], ["Ti", 0.036, 0.3046, 0.7051], ["O", 0.4029, 0.3641, 0.9589], ["Ti", 0.3474, 0.451, 0.8133], ["Ti", 0.8114, 0.1354, 0.6587], ["O", 0.8612, 0.2464, 0.7037], ["O", 0.1916, 0.4964, 0.804], ["Ti", 0.2162, 0.6204, 0.6653], ["O", 0.7454, 0.6138, 0.5955], ["O", 0.1291, 0.5773, 0.4875], ["O", 0.037, 0.4181, 0.8903], ["O", 0.7878, 0.3364, 0.8806], ["N", 0.3224, 0.5588, 0.5633], ["O", 0.5689, 0.9539, 0.8851], ["O", 0.0977, 0.4656, 0.5651], ["Ti", 0.664, 0.7325, 0.7365], ["O", 0.6241, 0.6582, 0.9682], ["O", 0.3013, 0.2765, 0.8131], ["Ti", 0.7908, 0.3577, 0.7404], ["O", 0.7597, 0.3008, 0.7937], ["O", 0.2216, 0.7596, 0.5304], ["O", 0.7902, 0.868, 0.8668], ["O", 0.3899, 0.6043, 0.9167], ["O", 0.0682, 0.1591, 0.7288], ["O", 0.9957, 0.1867, 0.5676], ["O", 0.6657, 0.8756, 0.6097], ["O", 0.4153, 0.427, 0.76], ["Ti", 0.9509, 0.0413, 0.5847], ["Ti", 0.0703, 0.9999, 0.6977], ["N", 0.2468, 0.6466, 0.7283], ["O", 0.0781, 0.5398, 0.6836], ["Ti", 0.0007, 0.3387, 0.5464], ["O", 0.2273, 0.0215, 0.6908], ["O", 0.3269, 0.2319, 0.7113], ["O", 0.247, 0.0088, 0.9379], ["O", 0.4701, 0.3563, 0.6628], ["O", 0.2233, 0.0581, 0.7934], ["Ti", 0.241, 0.9503, 0.5279], ["Ti", 0.675, 0.3421, 0.8428], ["Ti", 0.2675, 0.4118, 0.5439], ["N", 0.893, 0.8413, 0.9652], ["Ti", 0.8744, 0.9244, 0.913], ["O", 0.5692, 0.4896, 0.5924], ["O", 0.8618, 0.3929, 0.5795], ["O", 0.0839, 0.9413, 0.5877], ["Ti", 0.1134, 0.6293, 0.5492], ["O", 0.3892, 0.0648, 0.8545], ["O", 0.938, 0.4364, 0.7374], ["O", 0.6542, 0.0105, 0.8009]]}, "structure_after_r2scan": {"lattice_angstrom": [[11.355, 0.0, 0.0], [0.0, 11.355, 0.0], [0.0, 0.0, 30.777]], "sites_fractional": [["Ga", 0.0101, 0.9779, 0.4517], ["In", 0.2355, 0.1954, 0.4759], ["Ga", 0.0235, 0.4884, 0.4555], ["In", 0.2455, 0.7343, 0.4631], ["Ga", 0.4747, 0.9733, 0.4698], ["In", 0.7855, 0.2751, 0.4638], ["Ga", 0.4949, 0.4839, 0.4641], ["In", 0.7131, 0.6971, 0.4594], ["P", 0.1288, 0.3485, 0.4155], ["P", 0.3905, 0.1221, 0.4214], ["P", 0.1249, 0.8555, 0.409], ["P", 0.3872, 0.6173, 0.4172], ["P", 0.6191, 0.3655, 0.4181], ["P", 0.891, 0.1232, 0.4168], ["P", 0.606, 0.8637, 0.4207], ["P", 0.888, 0.6168, 0.417], ["Ga", 0.0015, 0.2489, 0.3684], ["In", 0.256, 0.0023, 0.3706], ["Ga", 0.995, 0.7441, 0.3678], ["In", 0.2476, 0.4938, 0.3708], ["Ga", 0.5002, 0.2462, 0.3712], ["In", 0.7446, 0.9956, 0.3729], ["Ga", 0.4953, 0.7471, 0.3701], ["In", 0.7481, 0.4959, 0.3696], ["P", 0.1144, 0.125, 0.3228], ["P", 0.3856, 0.375, 0.3228], ["P", 0.1144, 0.625, 0.3228], ["P", 0.3856, 0.875, 0.3228], ["P", 0.6144, 0.125, 0.3228], ["P", 0.8856, 0.375, 0.3228], ["P", 0.6144, 0.625, 0.3228], ["P", 0.8856, 0.875, 0.3228], ["Ga", 0.0, 0.0, 0.2767], ["In", 0.25, 0.25, 0.2767], ["Ga", 0.0, 0.5, 0.2767], ["In", 0.25, 0.75, 0.2767], ["Ga", 0.5, 0.0, 0.2767], ["In", 0.75, 0.25, 0.2767], ["Ga", 0.5, 0.5, 0.2767], ["In", 0.75, 0.75, 0.2767], ["P", 0.1144, 0.375, 0.2306], ["P", 0.3856, 0.125, 0.2306], ["P", 0.1144, 0.875, 0.2306], ["P", 0.3856, 0.625, 0.2306], ["P", 0.6144, 0.375, 0.2306], ["P", 0.8856, 0.125, 0.2306], ["P", 0.6144, 0.875, 0.2306], ["P", 0.8856, 0.625, 0.2306], ["Ga", 0.0, 0.25, 0.1845], ["In", 0.25, 0.0, 0.1845], ["Ga", 0.0, 0.75, 0.1845], ["In", 0.25, 0.5, 0.1845], ["Ga", 0.5, 0.25, 0.1845], ["In", 0.75, 0.0, 0.1845], ["Ga", 0.5, 0.75, 0.1845], ["In", 0.75, 0.5, 0.1845], ["P", 0.1144, 0.125, 0.1384], ["P", 0.3856, 0.375, 0.1384], ["P", 0.1144, 0.625, 0.1384], ["P", 0.3856, 0.875, 0.1384], ["P", 0.6144, 0.125, 0.1384], ["P", 0.8856, 0.375, 0.1384], ["P", 0.6144, 0.625, 0.1384], ["P", 0.8856, 0.875, 0.1384], ["Ga", 0.998, 0.0021, 0.0934], ["In", 0.2518, 0.2534, 0.0914], ["Ga", 0.9965, 0.5052, 0.0934], ["In", 0.2473, 0.7562, 0.0904], ["Ga", 0.4971, 0.0069, 0.0899], ["In", 0.7392, 0.2575, 0.0913], ["Ga", 0.4967, 0.5076, 0.0902], ["In", 0.742, 0.7546, 0.0905], ["P", 0.1163, 0.3868, 0.0473], ["P", 0.3908, 0.1398, 0.041], ["P", 0.1087, 0.8829, 0.0449], ["P", 0.3835, 0.6357, 0.0395], ["P", 0.6122, 0.391, 0.0426], ["P", 0.8754, 0.1227, 0.049], ["P", 0.6058, 0.8824, 0.0409], ["P", 0.8891, 0.6345, 0.0473], ["Ga", 0.9913, 0.256, 0.0101], ["In", 0.2267, 0.0324, 0.0035], ["Ga", 0.9951, 0.7567, 0.9953], ["In", 0.2088, 0.5483, 0.0006], ["Ga", 0.4968, 0.2774, 0.9922], ["In", 0.7787, 0.9706, 0.0004], ["Ga", 0.496, 0.7614, 0.99], ["In", 0.7761, 0.4954, 0.0011], ["O", 0.0364, 0.9456, 0.745], ["Ti", 0.875, 0.8322, 0.5314], ["Ti", 0.413, 0.4514, 0.9086], ["Ti", 0.6138, 0.6344, 0.55], ["O", 0.7507, 0.0396, 0.9347], ["O", 0.5288, 0.6677, 0.7511], ["O", 0.6364, 0.395, 0.7246], ["Ti", 0.2886, 0.3038, 0.652], ["Ti", 0.3761, 0.0753, 0.6898], ["O", 0.0185, 0.6791, 0.7469], ["O", 0.3385, 0.9112, 0.5793], ["O", 0.736, 0.0421, 0.674], ["O", 0.9754, 0.7068, 0.5502], ["N", 0.3112, 0.1029, 0.5365], ["Ti", 0.6631, 0.606, 0.9182], ["Ti", 0.1292, 0.5515, 0.746], ["Ti", 0.1411, 0.3466, 0.8603], ["O", 0.8009, 0.5344, 0.9334], ["O", 0.9522, 0.2188, 0.9173], ["Ti", 0.6872, 0.0781, 0.5496], ["O", 0.7855, 0.652, 0.7298], ["N", 0.5475, 0.1619, 0.6983], ["Ti", 0.0436, 0.8121, 0.6211], ["O", 0.9135, 0.715, 0.6534], ["O", 0.4125, 0.0236, 0.7497], ["O", 0.1821, 0.2214, 0.8918], ["O", 0.6989, 0.2967, 0.6363], ["O", 0.6571, 0.509, 0.8225], ["Ti", 0.3397, 0.7357, 0.579], ["Ti", 0.9064, 0.5963, 0.6968], ["O", 0.379, 0.3982, 0.4937], ["Ti", 0.4354, 0.2196, 0.8315], ["O", 0.3321, 0.9032, 0.4844], ["Ti", 0.7452, 0.4509, 0.6131], ["O", 0.0069, 0.9953, 0.8979], ["Ti", 0.323, 0.9517, 0.8117], ["Ti", 0.4102, 0.7313, 0.8801], ["O", 0.6221, 0.2333, 0.9578], ["O", 0.274, 0.4413, 0.8744], ["O", 0.1282, 0.2967, 0.6529], ["O", 0.3112, 0.8624, 0.8677], ["N", 0.1015, 0.8518, 0.6751], ["O", 0.7342, 0.7598, 0.5253], ["O", 0.7985, 0.1237, 0.596], ["Ti", 0.4875, 0.3303, 0.7259], ["O", 0.064, 0.2708, 0.8147], ["O", 0.5125, 0.2234, 0.7795], ["Ti", 0.6386, 0.898, 0.8397], ["O", 0.8406, 0.0016, 0.5346], ["O", 0.1494, 0.3772, 0.739], ["O", 0.1526, 0.3173, 0.5167], ["Ti", 0.1661, 0.2151, 0.7755], ["O", 0.5704, 0.1259, 0.5933], ["Ti", 0.4209, 0.0518, 0.5743], ["O", 0.0924, 0.1518, 0.9812], ["Ti", 0.5821, 0.6419, 0.814], ["O", 0.1031, 0.6609, 0.9703], ["O", 0.4903, 0.7328, 0.5577], ["Ti", 0.4094, 0.5051, 0.6091], ["O", 0.7036, 0.199, 0.5164], ["O", 0.4628, 0.0887, 0.9418], ["Ti", 0.6152, 0.9295, 0.6616], ["N", 0.4579, 0.845, 0.8044], ["O", 0.6851, 0.7647, 0.7972], ["O", 0.5823, 0.7117, 0.8728], ["Ti", 0.5496, 0.2279, 0.6425], ["O", 0.6179, 0.9148, 0.7273], ["O", 0.4272, 0.8315, 0.9403], ["O", 0.1202, 0.0401, 0.4904], ["O", 0.284, 0.4736, 0.6539], ["O", 0.4582, 0.9558, 0.6594], ["O", 0.5406, 0.0086, 0.5252], ["Ti", 0.3768, 0.7294, 0.7753], ["O", 0.9672, 0.0773, 0.6471], ["O", 0.5758, 0.4792, 0.9118], ["O", 0.3418, 0.3545, 0.5884], ["N", 0.1576, 0.6959, 0.6094], ["O", 0.8993, 0.3638, 0.9793], ["O", 0.8877, 0.8702, 0.5976], ["Ti", 0.6093, 0.1196, 0.9174], ["O", 0.4698, 0.3782, 0.8497], ["N", 0.4053, 0.625, 0.8255], ["O", 0.9261, 0.8573, 0.478], ["O", 0.6747, 0.7716, 0.6723], ["Ti", 0.3812, 0.9771, 0.9117], ["O", 0.3791, 0.663, 0.6335], ["O", 0.2406, 0.8351, 0.7786], ["O", 0.3772, 0.1611, 0.6319], ["Ti", 0.773, 0.766, 0.6226], ["O", 0.9257, 0.3861, 0.4922], ["O", 0.5897, 0.2048, 0.8648], ["N", 0.6086, 0.5714, 0.4953], ["Ti", 0.0827, 0.1222, 0.9206], ["O", 0.8188, 0.4937, 0.6627], ["Ti", 0.9005, 0.3702, 0.9168], ["Ti", 0.5665, 0.0614, 0.7529], ["Ti", 0.1157, 0.805, 0.7349], ["Ti", 0.0383, 0.329, 0.7017], ["O", 0.3935, 0.3696, 0.9579], ["Ti", 0.3372, 0.4658, 0.8124], ["Ti", 0.8176, 0.1576, 0.6534], ["O", 0.8649, 0.2635, 0.7], ["O", 0.1881, 0.5184, 0.8014], ["Ti", 0.2203, 0.6216, 0.662], ["O", 0.7438, 0.628, 0.5946], ["O", 0.1283, 0.5828, 0.4881], ["O", 0.0275, 0.4299, 0.8899], ["O", 0.7767, 0.3505, 0.8783], ["N", 0.3218, 0.5663, 0.5607], ["O", 0.5578, 0.9618, 0.8845], ["O", 0.0929, 0.4732, 0.5662], ["Ti", 0.6618, 0.7531, 0.736], ["O", 0.618, 0.6696, 0.9681], ["O", 0.2903, 0.2909, 0.8119], ["Ti", 0.7885, 0.365, 0.7389], ["O", 0.7568, 0.3023, 0.7915], ["O", 0.2173, 0.7655, 0.5313], ["O", 0.7801, 0.8732, 0.8673], ["O", 0.3762, 0.6124, 0.9167], ["O", 0.0649, 0.1789, 0.726], ["O", 0.9994, 0.1943, 0.5622], ["O", 0.6664, 0.8907, 0.607], ["O", 0.4099, 0.4381, 0.7597], ["Ti", 0.9505, 0.053, 0.5804], ["Ti", 0.0675, 0.0212, 0.6948], ["N", 0.2421, 0.6596, 0.724], ["O", 0.076, 0.5388, 0.683], ["Ti", 0.9982, 0.3513, 0.5457], ["O", 0.2242, 0.0387, 0.6875], ["O", 0.327, 0.2452, 0.7078], ["O", 0.2376, 0.0144, 0.9358], ["O", 0.4714, 0.3646, 0.6609], ["O", 0.2159, 0.0726, 0.7915], ["Ti", 0.2252, 0.9592, 0.5304], ["Ti", 0.6672, 0.3455, 0.8393], ["Ti", 0.2754, 0.4162, 0.5383], ["N", 0.8853, 0.8484, 0.9642], ["Ti", 0.8648, 0.9328, 0.9125], ["O", 0.5714, 0.4999, 0.5902], ["O", 0.8582, 0.3998, 0.579], ["O", 0.0837, 0.9456, 0.5758], ["Ti", 0.1123, 0.6318, 0.5503], ["O", 0.3797, 0.0766, 0.8526], ["O", 0.9292, 0.4535, 0.7369], ["O", 0.6469, 0.0234, 0.8029]]}, "definitions": "The barrier for holes is the channel's valence edge less the insulator's, and that for electrons is the insulator's conduction edge less the channel's. By our own rule, the glass's valence edge passes over one filled level for every 20 anions, which in oxides usually puts it 0.2 to 0.7 eV under the highest, and with nitrogen can put it further. Its conduction edge passes over up to as many empty levels that are spread over fewer than ten atoms.", "run_times": ["r²SCAN and HSE06 on the channel's crystal in our DFT code (8 atoms): 85 s on 16 vCPUs (Intel Xeon).", "melt, quench and vibrations of the glass with PET-MAD, 6 runs (105 atoms): 2,280 to 2,873 s each on 4 vCPUs (AMD EPYC).", "r²SCAN relaxation of the glass in our DFT code, 6 runs (105 atoms): 161 to 489 s each on 16 vCPUs (AMD EPYC).", "levels of the glass in our DFT code, once with HSE06 and twice with dielectric-dependent PBE0, 6 runs (105 atoms): 326 to 529 s each on 16 vCPUs (AMD EPYC, Intel Xeon).", "melt and quench of the insulator on the channel with PET-MAD, 10 runs (233 atoms): 961 to 1,650 s each on 16 vCPUs (AMD EPYC).", "r²SCAN relaxation of the stack in our DFT code, 10 runs (233 atoms): 138 to 471 s each on 16 vCPUs (AMD EPYC, Intel Xeon)."]}